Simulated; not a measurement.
{"formula": "LaYO3", "space_group": "Ibca", "property": "shifts of the vibrations at Γ with pressure", "method": {"name": "harmonic modes at Γ, from force constants by perturbation theory in r²SCAN, in cells with 2% less and more volume, with the shape and atoms relaxed", "program": "The DFT code, with our own scripts for the modes and their slopes", "known_error": "In our tests on 14 insulators without moments, half of 62 measured slopes, all under 10 cm⁻¹ per GPa, were met within 0.4, and nine in ten within 1.1."}, "notes": ["A Grüneisen parameter is −d ln ν/d ln V, and a slope is that times the frequency over the bulk modulus, both at zero pressure and 0 K.", "In our tests, two codes' Grüneisen parameters differed by up to 0.15 for lines above 170 cm⁻¹, and mostly by up to 0.4 for those from 90 to 150, and none under 90 was compared. For a line near 90 cm⁻¹ that pressure softens fast, they were −5.9 and −4.4.", "Polar modes are taken at their transverse frequencies.", "The remaining notes are on the crystal's structure and ground state.", "The gap in r²SCAN is typically 20 to 30% too narrow, by our tests."], "caution": "The crystal's structure or ground state is in some doubt; see the notes after the results.", "values": {"highest_mode_slope_cm-1_per_GPa": 5.3, "highest_mode_gruneisen_parameter": 1.26, "least_gruneisen_parameter_of_modes_from_50_cm-1": -1.7, "modes": [{"frequency_cm-1": 71, "symmetry": "Au", "allowed_in": "neither Raman nor infrared", "gruneisen_parameter": -1.7, "slope_cm-1_per_GPa": -0.9, "kinetic_energy_and_motion": "La 91%"}, {"frequency_cm-1": 77, "symmetry": "B1u", "allowed_in": "infrared", "gruneisen_parameter": -1.4, "slope_cm-1_per_GPa": -0.8, "kinetic_energy_and_motion": "La 93%"}, {"frequency_cm-1": 82, "symmetry": "B3u", "allowed_in": "infrared", "gruneisen_parameter": -0.9, "slope_cm-1_per_GPa": -0.6, "kinetic_energy_and_motion": "La 74%, Y 19%"}, {"frequency_cm-1": 87, "symmetry": "B2u", "allowed_in": "infrared", "gruneisen_parameter": -1.3, "slope_cm-1_per_GPa": -0.9, "kinetic_energy_and_motion": "La 78%"}, {"frequency_cm-1": 96, "symmetry": "B1g", "allowed_in": "Raman", "gruneisen_parameter": 0.3, "slope_cm-1_per_GPa": 0.2, "kinetic_energy_and_motion": "La 69%, Y 25%"}, {"frequency_cm-1": 97, "symmetry": "Au", "allowed_in": "neither Raman nor infrared", "gruneisen_parameter": 0.7, "slope_cm-1_per_GPa": 0.5, "kinetic_energy_and_motion": "La 74%, Y 20%"}, {"frequency_cm-1": 102, "symmetry": "B3g", "allowed_in": "Raman", "gruneisen_parameter": 0.8, "slope_cm-1_per_GPa": 0.6, "kinetic_energy_and_motion": "La 67%, Y 29%"}, {"frequency_cm-1": 106, "symmetry": "Au", "allowed_in": "neither Raman nor infrared", "gruneisen_parameter": 0.4, "slope_cm-1_per_GPa": 0.3, "kinetic_energy_and_motion": "La 59%, Y 34%"}, {"frequency_cm-1": 108, "symmetry": "B1u", "allowed_in": "infrared", "gruneisen_parameter": 1.1, "slope_cm-1_per_GPa": 0.9, "kinetic_energy_and_motion": "La 95%"}, {"frequency_cm-1": 109, "symmetry": "B2g", "allowed_in": "Raman", "gruneisen_parameter": -0.1, "slope_cm-1_per_GPa": -0.1, "kinetic_energy_and_motion": "La 66%, Y 27%"}, {"frequency_cm-1": 112, "symmetry": "B1g", "allowed_in": "Raman", "gruneisen_parameter": 0.3, "slope_cm-1_per_GPa": 0.3, "kinetic_energy_and_motion": "La 56%, Y 37%"}, {"frequency_cm-1": 118, "symmetry": "B3u", "allowed_in": "infrared", "gruneisen_parameter": 0.9, "slope_cm-1_per_GPa": 0.8, "kinetic_energy_and_motion": "La 89%"}, {"frequency_cm-1": 120, "symmetry": "B2u", "allowed_in": "infrared", "gruneisen_parameter": 0.9, "slope_cm-1_per_GPa": 0.8, "kinetic_energy_and_motion": "La 70%, Y 23%"}, {"frequency_cm-1": 126, "symmetry": "B2g", "allowed_in": "Raman", "gruneisen_parameter": 0.5, "slope_cm-1_per_GPa": 0.5, "kinetic_energy_and_motion": "Y 91%"}, {"frequency_cm-1": 127, "symmetry": "B3g", "allowed_in": "Raman", "gruneisen_parameter": 0.1, "slope_cm-1_per_GPa": 0.1, "kinetic_energy_and_motion": "Y 79%"}, {"frequency_cm-1": 128, "symmetry": "B1u", "allowed_in": "infrared", "gruneisen_parameter": 1.0, "slope_cm-1_per_GPa": 1.0, "kinetic_energy_and_motion": "La 83%"}, {"frequency_cm-1": 129, "symmetry": "Ag", "allowed_in": "Raman", "gruneisen_parameter": 1.4, "slope_cm-1_per_GPa": 1.3, "kinetic_energy_and_motion": "La 66%, Y 26%"}, {"frequency_cm-1": 129, "symmetry": "B3u", "allowed_in": "infrared", "gruneisen_parameter": 0.8, "slope_cm-1_per_GPa": 0.8, "kinetic_energy_and_motion": "La 70%, Y 20%"}, {"frequency_cm-1": 140, "symmetry": "B2u", "allowed_in": "infrared", "gruneisen_parameter": 1.4, "slope_cm-1_per_GPa": 1.4, "kinetic_energy_and_motion": "Y 52%, La 39%"}, {"frequency_cm-1": 141, "symmetry": "B3g", "allowed_in": "Raman", "gruneisen_parameter": 1.3, "slope_cm-1_per_GPa": 1.4, "kinetic_energy_and_motion": "La 76%, Y 18%"}, {"frequency_cm-1": 144, "symmetry": "B2u", "allowed_in": "infrared", "gruneisen_parameter": 1.2, "slope_cm-1_per_GPa": 1.3, "kinetic_energy_and_motion": "La 64%, Y 33%"}, {"frequency_cm-1": 147, "symmetry": "B3u", "allowed_in": "infrared", "gruneisen_parameter": 1.5, "slope_cm-1_per_GPa": 1.7, "kinetic_energy_and_motion": "La 49%, Y 47%"}, {"frequency_cm-1": 151, "symmetry": "B3u", "allowed_in": "infrared", "gruneisen_parameter": 1.5, "slope_cm-1_per_GPa": 1.7, "kinetic_energy_and_motion": "La 65%, Y 31%"}, {"frequency_cm-1": 154, "symmetry": "B1u", "allowed_in": "infrared", "gruneisen_parameter": 1.8, "slope_cm-1_per_GPa": 2.0, "kinetic_energy_and_motion": "Y 73%"}, {"frequency_cm-1": 164, "symmetry": "Ag", "allowed_in": "Raman", "gruneisen_parameter": 1.2, "slope_cm-1_per_GPa": 1.5, "kinetic_energy_and_motion": "Y 63%, La 27%"}, {"frequency_cm-1": 166, "symmetry": "B2u", "allowed_in": "infrared", "gruneisen_parameter": 1.6, "slope_cm-1_per_GPa": 2.0, "kinetic_energy_and_motion": "Y 72%, La 16%"}, {"frequency_cm-1": 166, "symmetry": "B2g", "allowed_in": "Raman", "gruneisen_parameter": 1.8, "slope_cm-1_per_GPa": 2.2, "kinetic_energy_and_motion": "Y 85%"}, {"frequency_cm-1": 180, "symmetry": "Au", "allowed_in": "neither Raman nor infrared", "gruneisen_parameter": 1.41, "slope_cm-1_per_GPa": 1.9, "kinetic_energy_and_motion": "La 75%, Y 16%"}, {"frequency_cm-1": 182, "symmetry": "B1g", "allowed_in": "Raman", "gruneisen_parameter": 1.3, "slope_cm-1_per_GPa": 1.8, "kinetic_energy_and_motion": "Y 88%"}, {"frequency_cm-1": 184, "symmetry": "B1u", "allowed_in": "infrared", "gruneisen_parameter": 1.5, "slope_cm-1_per_GPa": 2.1, "kinetic_energy_and_motion": "La 59%, Y 22%, O 19%"}, {"frequency_cm-1": 189, "symmetry": "B1u", "allowed_in": "infrared", "gruneisen_parameter": 1.34, "slope_cm-1_per_GPa": 1.9, "kinetic_energy_and_motion": "Y 70%, La 27%"}, {"frequency_cm-1": 189, "symmetry": "Ag", "allowed_in": "Raman", "gruneisen_parameter": 0.99, "slope_cm-1_per_GPa": 1.4, "kinetic_energy_and_motion": "Y 87%"}, {"frequency_cm-1": 189, "symmetry": "B3u", "allowed_in": "infrared", "gruneisen_parameter": 1.87, "slope_cm-1_per_GPa": 2.6, "kinetic_energy_and_motion": "Y 43%, La 29%, O 28%"}, {"frequency_cm-1": 192, "symmetry": "B3g", "allowed_in": "Raman", "gruneisen_parameter": 1.91, "slope_cm-1_per_GPa": 2.7, "kinetic_energy_and_motion": "Y 69%, O 21%"}, {"frequency_cm-1": 193, "symmetry": "B1g", "allowed_in": "Raman", "gruneisen_parameter": 1.79, "slope_cm-1_per_GPa": 2.6, "kinetic_energy_and_motion": "Y 52%, La 34%"}, {"frequency_cm-1": 200, "symmetry": "Au", "allowed_in": "neither Raman nor infrared", "gruneisen_parameter": 1.73, "slope_cm-1_per_GPa": 2.6, "kinetic_energy_and_motion": "La 49%, Y 43%"}, {"frequency_cm-1": 202, "symmetry": "B2g", "allowed_in": "Raman", "gruneisen_parameter": 1.88, "slope_cm-1_per_GPa": 2.9, "kinetic_energy_and_motion": "Y 74%"}, {"frequency_cm-1": 208, "symmetry": "B3g", "allowed_in": "Raman", "gruneisen_parameter": 1.88, "slope_cm-1_per_GPa": 2.9, "kinetic_energy_and_motion": "Y 70%, La 20%"}, {"frequency_cm-1": 211, "symmetry": "Au", "allowed_in": "neither Raman nor infrared", "gruneisen_parameter": 1.48, "slope_cm-1_per_GPa": 2.3, "kinetic_energy_and_motion": "Y 61%, La 30%"}, {"frequency_cm-1": 212, "symmetry": "B2u", "allowed_in": "infrared", "gruneisen_parameter": 1.65, "slope_cm-1_per_GPa": 2.6, "kinetic_energy_and_motion": "Y 50%, La 31%, O 20%"}, {"frequency_cm-1": 213, "symmetry": "B1g", "allowed_in": "Raman", "gruneisen_parameter": 1.47, "slope_cm-1_per_GPa": 2.4, "kinetic_energy_and_motion": "Y 61%, La 28%"}, {"frequency_cm-1": 219, "symmetry": "B2g", "allowed_in": "Raman", "gruneisen_parameter": 1.57, "slope_cm-1_per_GPa": 2.6, "kinetic_energy_and_motion": "Y 81%"}, {"frequency_cm-1": 226, "symmetry": "B2u", "allowed_in": "infrared", "gruneisen_parameter": 2.03, "slope_cm-1_per_GPa": 3.4, "kinetic_energy_and_motion": "O 73%, Y 19%; stretches Y–O"}, {"frequency_cm-1": 238, "symmetry": "B3u", "allowed_in": "infrared", "gruneisen_parameter": 1.74, "slope_cm-1_per_GPa": 3.1, "kinetic_energy_and_motion": "O 45%, Y 33%, La 22%; stretches Y–O"}, {"frequency_cm-1": 239, "symmetry": "B2u", "allowed_in": "infrared", "gruneisen_parameter": 1.9, "slope_cm-1_per_GPa": 3.4, "kinetic_energy_and_motion": "Y 46%, O 35%, La 19%; stretches Y–O"}, {"frequency_cm-1": 241, "symmetry": "B3u", "allowed_in": "infrared", "gruneisen_parameter": 1.7, "slope_cm-1_per_GPa": 3.1, "kinetic_energy_and_motion": "O 44%, Y 32%, La 24%; stretches Y–O"}, {"frequency_cm-1": 245, "symmetry": "B1u", "allowed_in": "infrared", "gruneisen_parameter": 2.16, "slope_cm-1_per_GPa": 4.0, "kinetic_energy_and_motion": "O 70%, La 18%; stretches Y–O"}, {"frequency_cm-1": 247, "symmetry": "B2g", "allowed_in": "Raman", "gruneisen_parameter": 1.67, "slope_cm-1_per_GPa": 3.1, "kinetic_energy_and_motion": "O 91%; stretches Y–O"}, {"frequency_cm-1": 247, "symmetry": "B3g", "allowed_in": "Raman", "gruneisen_parameter": 1.71, "slope_cm-1_per_GPa": 3.2, "kinetic_energy_and_motion": "O 88%; stretches Y–O"}, {"frequency_cm-1": 248, "symmetry": "B1u", "allowed_in": "infrared", "gruneisen_parameter": 1.16, "slope_cm-1_per_GPa": 2.1, "kinetic_energy_and_motion": "La 42%, Y 40%, O 18%"}, {"frequency_cm-1": 256, "symmetry": "B1g", "allowed_in": "Raman", "gruneisen_parameter": 1.63, "slope_cm-1_per_GPa": 3.1, "kinetic_energy_and_motion": "O 89%; stretches Y–O"}, {"frequency_cm-1": 260, "symmetry": "B3u", "allowed_in": "infrared", "gruneisen_parameter": 2.5, "slope_cm-1_per_GPa": 4.9, "kinetic_energy_and_motion": "O 90%; stretches La–O and Y–O"}, {"frequency_cm-1": 260, "symmetry": "Au", "allowed_in": "neither Raman nor infrared", "gruneisen_parameter": 1.87, "slope_cm-1_per_GPa": 3.6, "kinetic_energy_and_motion": "O 95%; stretches La–O"}, {"frequency_cm-1": 265, "symmetry": "Ag", "allowed_in": "Raman", "gruneisen_parameter": 2.05, "slope_cm-1_per_GPa": 4.1, "kinetic_energy_and_motion": "O 94%; stretches Y–O"}, {"frequency_cm-1": 271, "symmetry": "B3g", "allowed_in": "Raman", "gruneisen_parameter": 1.49, "slope_cm-1_per_GPa": 3.0, "kinetic_energy_and_motion": "O 94%; stretches Y–O"}, {"frequency_cm-1": 272, "symmetry": "B1u", "allowed_in": "infrared", "gruneisen_parameter": 2.02, "slope_cm-1_per_GPa": 4.1, "kinetic_energy_and_motion": "O 93%; stretches La–O"}, {"frequency_cm-1": 277, "symmetry": "B1g", "allowed_in": "Raman", "gruneisen_parameter": 1.37, "slope_cm-1_per_GPa": 2.9, "kinetic_energy_and_motion": "O 94%; stretches La–O"}, {"frequency_cm-1": 278, "symmetry": "B2u", "allowed_in": "infrared", "gruneisen_parameter": 1.57, "slope_cm-1_per_GPa": 3.3, "kinetic_energy_and_motion": "O 67%, Y 24%; stretches La–O"}, {"frequency_cm-1": 279, "symmetry": "B2g", "allowed_in": "Raman", "gruneisen_parameter": 1.26, "slope_cm-1_per_GPa": 2.6, "kinetic_energy_and_motion": "O 96%; stretches La–O and Y–O"}, {"frequency_cm-1": 286, "symmetry": "B3u", "allowed_in": "infrared", "gruneisen_parameter": 1.55, "slope_cm-1_per_GPa": 3.3, "kinetic_energy_and_motion": "O 86%; stretches La–O"}, {"frequency_cm-1": 289, "symmetry": "Ag", "allowed_in": "Raman", "gruneisen_parameter": 1.45, "slope_cm-1_per_GPa": 3.1, "kinetic_energy_and_motion": "O 98%; stretches La–O and Y–O"}, {"frequency_cm-1": 293, "symmetry": "B1u", "allowed_in": "infrared", "gruneisen_parameter": 1.7, "slope_cm-1_per_GPa": 3.7, "kinetic_energy_and_motion": "O 90%; stretches La–O"}, {"frequency_cm-1": 296, "symmetry": "B2u", "allowed_in": "infrared", "gruneisen_parameter": 1.65, "slope_cm-1_per_GPa": 3.6, "kinetic_energy_and_motion": "O 81%"}, {"frequency_cm-1": 296, "symmetry": "Au", "allowed_in": "neither Raman nor infrared", "gruneisen_parameter": 1.68, "slope_cm-1_per_GPa": 3.7, "kinetic_energy_and_motion": "O 96%; stretches Y–O"}, {"frequency_cm-1": 301, "symmetry": "B3g", "allowed_in": "Raman", "gruneisen_parameter": 2.1, "slope_cm-1_per_GPa": 4.7, "kinetic_energy_and_motion": "O 95%; stretches Y–O and La–O"}, {"frequency_cm-1": 302, "symmetry": "B1g", "allowed_in": "Raman", "gruneisen_parameter": 1.99, "slope_cm-1_per_GPa": 4.5, "kinetic_energy_and_motion": "O 96%; stretches La–O"}, {"frequency_cm-1": 304, "symmetry": "B1u", "allowed_in": "infrared", "gruneisen_parameter": 1.35, "slope_cm-1_per_GPa": 3.1, "kinetic_energy_and_motion": "O 90%; stretches La–O"}, {"frequency_cm-1": 309, "symmetry": "B2g", "allowed_in": "Raman", "gruneisen_parameter": 1.75, "slope_cm-1_per_GPa": 4.0, "kinetic_energy_and_motion": "O 98%; stretches La–O and Y–O"}, {"frequency_cm-1": 311, "symmetry": "B3u", "allowed_in": "infrared", "gruneisen_parameter": 1.27, "slope_cm-1_per_GPa": 3.0, "kinetic_energy_and_motion": "O 82%"}, {"frequency_cm-1": 313, "symmetry": "B2u", "allowed_in": "infrared", "gruneisen_parameter": 1.87, "slope_cm-1_per_GPa": 4.4, "kinetic_energy_and_motion": "O 95%; stretches Y–O and La–O"}, {"frequency_cm-1": 316, "symmetry": "Au", "allowed_in": "neither Raman nor infrared", "gruneisen_parameter": 1.39, "slope_cm-1_per_GPa": 3.3, "kinetic_energy_and_motion": "O 96%; stretches La–O"}, {"frequency_cm-1": 322, "symmetry": "B1u", "allowed_in": "infrared", "gruneisen_parameter": 1.67, "slope_cm-1_per_GPa": 4.0, "kinetic_energy_and_motion": "O 83%, Y 16%; stretches La–O"}, {"frequency_cm-1": 326, "symmetry": "Ag", "allowed_in": "Raman", "gruneisen_parameter": 1.48, "slope_cm-1_per_GPa": 3.6, "kinetic_energy_and_motion": "O 94%; stretches La–O"}, {"frequency_cm-1": 327, "symmetry": "B2u", "allowed_in": "infrared", "gruneisen_parameter": 2.12, "slope_cm-1_per_GPa": 5.2, "kinetic_energy_and_motion": "O 87%; stretches La–O"}, {"frequency_cm-1": 328, "symmetry": "Ag", "allowed_in": "Raman", "gruneisen_parameter": 2.01, "slope_cm-1_per_GPa": 4.9, "kinetic_energy_and_motion": "O 93%; stretches La–O and Y–O"}, {"frequency_cm-1": 329, "symmetry": "Au", "allowed_in": "neither Raman nor infrared", "gruneisen_parameter": 1.37, "slope_cm-1_per_GPa": 3.4, "kinetic_energy_and_motion": "O 93%; stretches La–O and Y–O"}, {"frequency_cm-1": 330, "symmetry": "B3u", "allowed_in": "infrared", "gruneisen_parameter": 2.04, "slope_cm-1_per_GPa": 5.0, "kinetic_energy_and_motion": "O 89%; stretches La–O"}, {"frequency_cm-1": 331, "symmetry": "B2g", "allowed_in": "Raman", "gruneisen_parameter": 2.21, "slope_cm-1_per_GPa": 5.5, "kinetic_energy_and_motion": "O 90%; stretches Y–O"}, {"frequency_cm-1": 334, "symmetry": "B1g", "allowed_in": "Raman", "gruneisen_parameter": 1.77, "slope_cm-1_per_GPa": 4.4, "kinetic_energy_and_motion": "O 92%; stretches La–O"}, {"frequency_cm-1": 334, "symmetry": "B3g", "allowed_in": "Raman", "gruneisen_parameter": 1.76, "slope_cm-1_per_GPa": 4.4, "kinetic_energy_and_motion": "O 96%; stretches La–O"}, {"frequency_cm-1": 344, "symmetry": "Ag", "allowed_in": "Raman", "gruneisen_parameter": 1.54, "slope_cm-1_per_GPa": 4.0, "kinetic_energy_and_motion": "O 94%; stretches La–O"}, {"frequency_cm-1": 347, "symmetry": "B2g", "allowed_in": "Raman", "gruneisen_parameter": 2.23, "slope_cm-1_per_GPa": 5.8, "kinetic_energy_and_motion": "O 94%; stretches Y–O and La–O"}, {"frequency_cm-1": 359, "symmetry": "B1g", "allowed_in": "Raman", "gruneisen_parameter": 1.68, "slope_cm-1_per_GPa": 4.5, "kinetic_energy_and_motion": "O 95%; stretches Y–O"}, {"frequency_cm-1": 361, "symmetry": "B2u", "allowed_in": "infrared", "gruneisen_parameter": 1.08, "slope_cm-1_per_GPa": 2.9, "kinetic_energy_and_motion": "O 93%; stretches Y–O and La–O"}, {"frequency_cm-1": 361, "symmetry": "B3g", "allowed_in": "Raman", "gruneisen_parameter": 1.92, "slope_cm-1_per_GPa": 5.2, "kinetic_energy_and_motion": "O 95%; stretches Y–O and La–O"}, {"frequency_cm-1": 363, "symmetry": "Au", "allowed_in": "neither Raman nor infrared", "gruneisen_parameter": 1.22, "slope_cm-1_per_GPa": 3.3, "kinetic_energy_and_motion": "O 93%; stretches La–O"}, {"frequency_cm-1": 368, "symmetry": "B1u", "allowed_in": "infrared", "gruneisen_parameter": 1.04, "slope_cm-1_per_GPa": 2.9, "kinetic_energy_and_motion": "O 97%; stretches Y–O and La–O"}, {"frequency_cm-1": 369, "symmetry": "B3u", "allowed_in": "infrared", "gruneisen_parameter": 0.98, "slope_cm-1_per_GPa": 2.7, "kinetic_energy_and_motion": "O 96%; stretches La–O"}, {"frequency_cm-1": 372, "symmetry": "Ag", "allowed_in": "Raman", "gruneisen_parameter": 2.18, "slope_cm-1_per_GPa": 6.1, "kinetic_energy_and_motion": "O 97%; stretches Y–O"}, {"frequency_cm-1": 388, "symmetry": "B2u", "allowed_in": "infrared", "gruneisen_parameter": 1.76, "slope_cm-1_per_GPa": 5.1, "kinetic_energy_and_motion": "O 99%; stretches Y–O"}, {"frequency_cm-1": 389, "symmetry": "B1g", "allowed_in": "Raman", "gruneisen_parameter": 1.5, "slope_cm-1_per_GPa": 4.4, "kinetic_energy_and_motion": "O 95%; stretches La–O and Y–O"}, {"frequency_cm-1": 392, "symmetry": "B3g", "allowed_in": "Raman", "gruneisen_parameter": 1.35, "slope_cm-1_per_GPa": 4.0, "kinetic_energy_and_motion": "O 94%; stretches La–O and Y–O"}, {"frequency_cm-1": 393, "symmetry": "B2g", "allowed_in": "Raman", "gruneisen_parameter": 1.61, "slope_cm-1_per_GPa": 4.7, "kinetic_energy_and_motion": "O 95%; stretches Y–O"}, {"frequency_cm-1": 393, "symmetry": "B1u", "allowed_in": "infrared", "gruneisen_parameter": 2.04, "slope_cm-1_per_GPa": 6.0, "kinetic_energy_and_motion": "O 98%; stretches La–O and Y–O"}, {"frequency_cm-1": 400, "symmetry": "Au", "allowed_in": "neither Raman nor infrared", "gruneisen_parameter": 1.93, "slope_cm-1_per_GPa": 5.8, "kinetic_energy_and_motion": "O 96%; stretches Y–O"}, {"frequency_cm-1": 406, "symmetry": "B3u", "allowed_in": "infrared", "gruneisen_parameter": 1.77, "slope_cm-1_per_GPa": 5.4, "kinetic_energy_and_motion": "O 98%; stretches La–O and Y–O"}, {"frequency_cm-1": 414, "symmetry": "B1g", "allowed_in": "Raman", "gruneisen_parameter": 1.82, "slope_cm-1_per_GPa": 5.6, "kinetic_energy_and_motion": "O 97%; stretches Y–O"}, {"frequency_cm-1": 415, "symmetry": "B3g", "allowed_in": "Raman", "gruneisen_parameter": 1.57, "slope_cm-1_per_GPa": 4.9, "kinetic_energy_and_motion": "O 96%; stretches La–O and Y–O"}, {"frequency_cm-1": 417, "symmetry": "B2g", "allowed_in": "Raman", "gruneisen_parameter": 1.39, "slope_cm-1_per_GPa": 4.3, "kinetic_energy_and_motion": "O 98%; stretches La–O"}, {"frequency_cm-1": 423, "symmetry": "B3u", "allowed_in": "infrared", "gruneisen_parameter": 1.83, "slope_cm-1_per_GPa": 5.8, "kinetic_energy_and_motion": "O 99%; stretches Y–O and La–O"}, {"frequency_cm-1": 423, "symmetry": "B1u", "allowed_in": "infrared", "gruneisen_parameter": 1.78, "slope_cm-1_per_GPa": 5.6, "kinetic_energy_and_motion": "O 98%; stretches Y–O and La–O"}, {"frequency_cm-1": 428, "symmetry": "B2u", "allowed_in": "infrared", "gruneisen_parameter": 1.72, "slope_cm-1_per_GPa": 5.5, "kinetic_energy_and_motion": "O 99%; stretches Y–O and La–O"}, {"frequency_cm-1": 467, "symmetry": "Au", "allowed_in": "neither Raman nor infrared", "gruneisen_parameter": 0.99, "slope_cm-1_per_GPa": 3.5, "kinetic_energy_and_motion": "O 96%; stretches Y–O and La–O"}, {"frequency_cm-1": 498, "symmetry": "B1g", "allowed_in": "Raman", "gruneisen_parameter": 1.06, "slope_cm-1_per_GPa": 3.9, "kinetic_energy_and_motion": "O 96%; stretches La–O"}, {"frequency_cm-1": 500, "symmetry": "B2g", "allowed_in": "Raman", "gruneisen_parameter": 1.04, "slope_cm-1_per_GPa": 3.9, "kinetic_energy_and_motion": "O 94%; stretches La–O"}, {"frequency_cm-1": 520, "symmetry": "B3g", "allowed_in": "Raman", "gruneisen_parameter": 1.11, "slope_cm-1_per_GPa": 4.3, "kinetic_energy_and_motion": "O 95%; stretches La–O and Y–O"}, {"frequency_cm-1": 523, "symmetry": "Ag", "allowed_in": "Raman", "gruneisen_parameter": 1.2, "slope_cm-1_per_GPa": 4.7, "kinetic_energy_and_motion": "O 100%; stretches Y–O and La–O"}, {"frequency_cm-1": 523, "symmetry": "B1u", "allowed_in": "infrared", "gruneisen_parameter": 1.38, "slope_cm-1_per_GPa": 5.4, "kinetic_energy_and_motion": "O 96%; stretches Y–O"}, {"frequency_cm-1": 525, "symmetry": "B3u", "allowed_in": "infrared", "gruneisen_parameter": 1.34, "slope_cm-1_per_GPa": 5.2, "kinetic_energy_and_motion": "O 95%; stretches Y–O"}, {"frequency_cm-1": 526, "symmetry": "B2u", "allowed_in": "infrared", "gruneisen_parameter": 1.27, "slope_cm-1_per_GPa": 5.0, "kinetic_energy_and_motion": "O 95%; stretches La–O"}, {"frequency_cm-1": 537, "symmetry": "Ag", "allowed_in": "Raman", "gruneisen_parameter": 1.17, "slope_cm-1_per_GPa": 4.7, "kinetic_energy_and_motion": "O 100%; stretches Y–O and La–O"}, {"frequency_cm-1": 543, "symmetry": "B3g", "allowed_in": "Raman", "gruneisen_parameter": 1.32, "slope_cm-1_per_GPa": 5.4, "kinetic_energy_and_motion": "O 95%; stretches La–O and Y–O"}, {"frequency_cm-1": 544, "symmetry": "Ag", "allowed_in": "Raman", "gruneisen_parameter": 1.23, "slope_cm-1_per_GPa": 5.0, "kinetic_energy_and_motion": "O 100%; stretches La–O"}, {"frequency_cm-1": 547, "symmetry": "Au", "allowed_in": "neither Raman nor infrared", "gruneisen_parameter": 1.4, "slope_cm-1_per_GPa": 5.7, "kinetic_energy_and_motion": "O 95%; stretches Y–O"}, {"frequency_cm-1": 553, "symmetry": "Au", "allowed_in": "neither Raman nor infrared", "gruneisen_parameter": 1.32, "slope_cm-1_per_GPa": 5.5, "kinetic_energy_and_motion": "O 96%; stretches La–O and Y–O"}, {"frequency_cm-1": 556, "symmetry": "B1g", "allowed_in": "Raman", "gruneisen_parameter": 1.31, "slope_cm-1_per_GPa": 5.5, "kinetic_energy_and_motion": "O 95%; stretches Y–O and La–O"}, {"frequency_cm-1": 558, "symmetry": "B2g", "allowed_in": "Raman", "gruneisen_parameter": 1.26, "slope_cm-1_per_GPa": 5.3, "kinetic_energy_and_motion": "O 96%; stretches La–O"}], "bulk_modulus_GPa": 134, "percent_change_of_axes_for_1_percent_of_volume": {"a": 0.36, "b": 0.33, "c": 0.31}}, "structure": {"cell": {"a": 10.971, "b": 10.992, "c": 11.023}, "sites": [["La", "8a", 0, 0, 0], ["La", "8d", 0.25, 0.2236, 0], ["Y", "8c", 0.2182, 0, 0.25], ["Y", "8e", 0, 0.25, 0.2779], ["O", "16f", 0.098, 0.142, 0.1342], ["O", "16f", 0.1308, 0.1037, 0.8497], ["O", "16f", 0.1404, 0.1262, 0.3907]], "relaxed_in": "r²SCAN", "starting_structure": "an ordered model of a disordered alloy, made by putting other elements into a structure from the Materials Project or the Crystallography Open Database and relaxing it with the learned potential PET-OMat"}, "ground_state": {"method": "r²SCAN", "program": "dft", "energy_above_hull_meV_per_atom": 32, "magnetic_order": "none"}, "notes_on_the_results": {"notes": ["A separate calculation of its harmonic spectrum, by frozen waves, found no imaginary mode at its own wavevectors.", "The remaining notes are on the crystal's structure and ground state.", "Another structure of this formula, one from the Materials Project in space group Pnma, lies 16 meV per atom below the crystal."]}, "run_times": {"this_property": ["r²SCAN relaxation in a fixed cell, 6 runs (40 atoms, 72 k-points): from 35 s (3 steps) to 68 s (4 steps) on 16 vCPUs, summing to 4.7 min.", "r²SCAN DFPT Γ-point phonons with their ground state, 3 runs (40 atoms, 16 k-points): 1.9 to 2.5 min each on 16 vCPUs (AMD EPYC), summing to 6.5 min.", "Together these used 3.0 vCPU-hours."]}}